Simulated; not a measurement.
{"formula": "LaBiCu2O2Te2", "space_group": "P4mm", "property": "relaxed structure and formation energy", "method": {"name": "r²SCAN", "program": "dft", "known_error": "On compounds other than oxides and halides in our tests, it missed measured formation enthalpies by 0.06 eV per atom and volumes by 1.6% on average. Its competing phases and elements may have used any of our builds. Put on one zero, their energies agreed within 0.13 meV per atom in nine of ten, but about one magnetic run in fifty ended in another state."}, "notes": ["A learned potential took the relaxation's first steps, and DFT finished it. No distortion of lower symmetry was looked for, except any that an order of spins or orbitals brings, so the crystal may be unstable against one.", "The hull is built from a list of measured and predicted phases of these elements, in the same method. Most of those were relaxed by a learned potential and then loosely by DFT, which in a few left the potential's cell as it was.", "In our tests the cohesive energies of 22 transition metals missed by 0.4 eV per atom on average, and a compound carries its elements' errors in proportion.", "Without spin–orbit coupling, which lowers free atoms of Tl, Pb, Bi and Po, the cohesive energy is too high.", "A label such as Te1 counts that element's sites, in the structure's order.", "Our list of phases has no other structure of this formula, so none was compared.", "r²SCAN puts Cu's and Ag's filled d levels too high, so such a compound's gap is typically 0.6 to 1.1 eV too narrow, and can close.", "With spin–orbit coupling a gap in r²SCAN is usually too narrow, so it needn't be nearer the real one than the gap without."], "caution": "Some of these results are doubtful; see the notes after them.", "values": {"formation_energy_eV_per_atom": -1.329, "energy_above_hull_meV_per_atom": 60, "cohesive_energy_eV_per_atom": 4.36, "band_gap_eV": 0.24, "gap_is_direct": false, "least_direct_gap_eV": 0.31, "density_g_per_cm3": 7.89, "volume_Å3_per_atom": 20.05, "magnetic_order": "none", "formation_energy_with_spin_orbit_eV_per_atom": -1.274, "band_gap_with_spin_orbit_eV": 0.0, "states_at_fermi_level_with_spin_orbit_per_eV_per_atom": 0.008, "dimensions_of_bonding": 3, "is_polar": true, "nearest_neighbours_Å": {"Bi–O": 2.35, "La–O": 2.4, "Cu–Te": 2.64}, "neighbours": {"La": "4 O at 2.40 Å and 4 Te at 3.44 Å [LaO₄Te₄ square antiprism; 1 more Te at 4.32 Å]", "Bi": "4 O at 2.35 Å and 4 Te at 3.49 Å", "Cu": "4 Te at 2.64 Å and 4 Cu at 2.91 Å [CuTe₄ tetrahedron, angles 102 to 113°]", "O": "2 Bi at 2.35 Å and 2 La at 2.40 Å", "Te1": "4 Cu at 2.64 Å and 4 Bi at 3.49 Å", "Te2": "4 Cu at 2.64 Å and 4 La at 3.44 Å"}, "shortest_distances_of_other_pairs_Å": {"La–Bi": 3.76}, "lowest_mixture_of_other_formulas": [{"formula": "La6TeO12", "space_group": "R-3", "share_of_atoms": 0.396, "formation_energy_eV_per_atom": -3.271, "structure_is_by_analogy": true}, {"formula": "Bi2Te3", "space_group": "R-3m", "share_of_atoms": 0.312, "formation_energy_eV_per_atom": -0.271, "structure_is_from": "the Materials Project"}, {"formula": "Cu", "share_of_atoms": 0.177}, {"formula": "Cu7Te4", "space_group": "P-3m1", "share_of_atoms": 0.115, "formation_energy_eV_per_atom": -0.081, "structure_is_from": "OQMD"}], "energy_above_that_mixture_meV_per_atom": 60}, "structure": {"cell": {"a": 4.113, "c": 9.483}, "sites": [["La", "1a", 0, 0, 0], ["Bi", "1b", 0.5, 0.5, 0.2513], ["Cu", "2c", 0.5, 0, 0.6305], ["O", "2c", 0.5, 0, 0.1307], ["Te", "1a", 0, 0, 0.4556], ["Te", "1b", 0.5, 0.5, 0.8058]], "relaxed_in": "r²SCAN", "before_relaxation": {"source": "a calculated one from the Open Quantum Materials Database", "space_group": "P4mm", "cell": {"a": 4.117, "c": 9.42}, "sites": [["La", "1a", 0, 0, 0], ["Bi", "1b", 0.5, 0.5, 0.2546], ["Cu", "2c", 0.5, 0, 0.6289], ["O", "2c", 0.5, 0, 0.129], ["Te", "1a", 0, 0, 0.4511], ["Te", "1b", 0.5, 0.5, 0.8056]]}}, "notes_on_the_results": {"notes": ["The values with spin–orbit coupling rest on a further run, with no atom moved. All the others leave it out. In our tests on four compounds of Pb, formation energies lay 0.12 eV per atom below measured enthalpies on average without the coupling, and 0.03 below with it. The states at the Fermi level that it has with the coupling are averaged over about 0.1 eV, and the mesh of k-points doesn't resolve so few.", "With a gap as narrow as this crystal's, r²SCAN can put the wrong valley lowest, as it does in Ge.", "In a separate calculation of its elastic constants at 0 K, a strain lowered the structure's energy, so it came out mechanically unstable. These values are for it undistorted.", "Through its 4 O and 4 Te, La shares faces with 4 La, edges with 4 Bi and 4 Cu, and corners with 4 La and 8 Cu. Through its 4 O and 4 Te, Bi shares faces with 4 Bi, edges with 4 La and 4 Cu, and corners with 4 Bi and 8 Cu. Through its 4 Te, Cu shares edges with 2 La, 2 Bi and 4 Cu, and corners with 4 La, 4 Bi and 4 Cu (Cu–Te–Cu 102°).", "The strongest bonds, judged by their lengths, form layers, but the longer bonds between those, of which the shortest is Bi–Te at 3.49 Å, add up to enough for the network to count as three-dimensional.", "The formation energy is relative to double hcp La, rhombohedral Bi, fcc Cu, O₂ molecules and trigonal Te.", "No moments survive from a start with parallel spins.", "The band gap is indirect, from Γ to Z. The least direct gap lies at Z.", "With spin–orbit coupling it has no gap, as the valence and conduction bands overlap by at least 0.04 eV."]}, "run_times": {"relaxation_and_ground_state": ["The learned potential PET-MAD, first guess at the structure, which DFT may not use (8 atoms): 10 s on 4 vCPUs (Intel Xeon).", "r²SCAN single point, 5 runs (8 atoms): from 10 s (72 k-points, light settings) to 20 s (256 k-points) on 4 vCPUs (AMD EPYC), summing to 70 s.", "r²SCAN relaxation, 2 runs (8 atoms): 27 s (100 k-points, 7 steps) and 40 s (256 k-points, 5 steps) on 4 vCPUs (AMD EPYC).", "r²SCAN single point with band energies, 3 runs (8 atoms, 128 k-points): from 15 s (bands at 3 k-points) to 30 s (bands at 91 k-points) on 4 vCPUs (AMD EPYC), summing to 61 s.", "r²SCAN+SOC single point with band energies (8 atoms, 72 k-points, bands at 11 k-points): 44 s on 4 vCPUs (AMD EPYC).", "r²SCAN+SOC single point with density of states (8 atoms, 147 k-points, 1,176-point k-mesh for the density of states): 69 s on 16 vCPUs (AMD EPYC).", "Together these used 35 vCPU-minutes."]}}